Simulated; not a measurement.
{"formula": "TaNi9Sn2", "space_group": "P4/mmm", "property": "Bader charges", "method": {"name": "r²SCAN, with Bader's analysis of the density", "program": "our DFT code", "known_error": "In our tests on over 100 crystals, our DFT code's and VASP's mean charges of an element differed by 0.01 e in the median, and by about 0.3 e at most, in perchlorates, where our DFT code's match a calculation with all the electrons."}, "notes": ["Sites are numbered by element in the order of the structure's list, and are given only where an element's atoms differ by 0.05 e or more.", "A Bader charge is not an oxidation state: in a salt it's usually smaller, and in an alloy it also counts how the atoms share the space.", "Our own script averages the atoms' charges, and gives any maximum of the density on a bond between two like atoms of a non-metal or metalloid to those atoms.", "Electrons between the atoms, as in an electride, count as an atom's unless the density has a maximum there.", "The values leave out spin–orbit coupling."], "structure": {"cell": {"a": 3.674, "c": 10.986}, "sites": [["Ta", "1a", 0, 0, 0], ["Ni", "1c", 0.5, 0.5, 0], ["Ni", "2e", 0, 0.5, 0.5], ["Ni", "2h", 0.5, 0.5, 0.3303], ["Ni", "4i", 0, 0.5, 0.1598], ["Sn", "2g", 0, 0, 0.333]], "relaxed_in": "r²SCAN", "starting_structure": "a calculated one from the Alexandria database"}, "values": {"mean_charges_e": {"Ta": 1.36, "Ni": -0.27, "Sn": 0.54}, "charges_of_unlike_sites_e": {"Ni1": -0.38, "Ni2": -0.19, "Ni3": -0.21, "Ni4": -0.32}, "mean_basin_volumes_Å3": {"Ta": 12.4, "Ni": 11.8, "Sn": 14.9}}, "ground_state": {"method": "r²SCAN", "program": "our DFT code", "energy_above_hull_meV_per_atom": 0, "magnetic_order": "none"}, "run_times": {"this_property": ["Our DFT code, r²SCAN single point with Bader charges (12 atoms, 588 k-points): 46 s on 4 vCPUs (AMD EPYC)."]}}